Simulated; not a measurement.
{"formula": "Hf2FeCo3", "space_group": "R-3m", "property": "orbital make-up of the electronic states", "method": {"name": "r²SCAN, with Löwdin's projections of the states", "program": "our DFT code", "known_error": "In our tests on 61 crystals, our DFT code and VASP agreed within 0.05 eV on a centre and 1 point on a share nine times in ten, but another choice of orbitals often changes a share by 10 to 60% of itself, and typically moves a centre by 0.1 eV, or by 0.3 for an early metal's d and 0.7 for a metal's p."}, "notes": ["Our DFT code projects the states on free atoms' orbitals, made orthogonal by Löwdin's method, and our own script averages over energy, so counts and shares are approximate.", "A shell's centre is the mean energy of the middle 80% of its filled states, over all its element's atoms, and its marks are the means around their 10% and 90% points. Its count includes its share of the bonds, so a formally empty shell has one too.", "Energies are from the Fermi level, and states are counted down to −12 eV, or −17 for Hf 5d. A shell may have gaps between its marks, so its centre is a mean and needn't be a level. Weight in a distant band can pull a mark far out, and the centre too.", "Densities of states are of both spins, and are converged to about 5%, except beside narrow peaks and in dips. Those at the Fermi level are averaged over about 0.1 eV, so beside a steep edge they take in its tail.", "The rest of the states lies in shells that aren't named, such as most elements' outer s, or in no orbital, as between the atoms. Most metals' empty p shells aren't projected on, so their neighbours' counts and shares take in part of that weight.", "These states are calculated without spin–orbit coupling, which would split Hf 5d.", "The remaining notes are on the crystal's structure and ground state.", "r²SCAN puts the magnetic metals Cr, Fe and Co too low in energy beside many of their compounds, so one that has been made can seem unstable, most of all where that element is among its competing phases.", "r²SCAN can give a metal moments that are too large, or that the real one lacks, and can choose the wrong order."], "values": {"filled_shells": {"Hf 5d": {"electrons_per_atom": 3.2, "centre_eV": -2.76, "lower_mark_eV": -5.1, "upper_mark_eV": -0.7}, "Fe 3d": {"electrons_per_atom": 6.7, "centre_eV": -3.02, "lower_mark_eV": -4.8, "upper_mark_eV": -1.3}, "Co 3d": {"electrons_per_atom": 7.8, "centre_eV": -2.6, "lower_mark_eV": -4.3, "upper_mark_eV": -1.0}}, "states_at_the_fermi_level_per_eV_per_atom": 0.61, "mean_states_per_eV_per_atom_in_ranges_from_the_fermi_level": {"−1.5 to 0 eV": 0.76, "−0.3 to 0 eV": 0.52, "0 to 0.3 eV": 0.91, "0 to 1.5 eV": 1.22}, "shares_at_the_fermi_level_percent": {"Co 3d": 48, "Hf 5d": 29, "Fe 3d": 11, "the rest": 12}, "states_at_the_fermi_level_per_eV_per_atom_of_its_element": {"Hf 5d": 0.53, "Fe 3d": 0.4, "Co 3d": 0.59}}, "structure": {"cell": {"a": 4.953, "c": 11.766}, "sites": [["Hf", "6c", 0, 0, 0.3735], ["Fe", "3a", 0, 0, 0], ["Co", "9d", 0.5, 0, 0.5]], "relaxed_in": "r²SCAN", "starting_structure": "a calculated one from the Alexandria database"}, "ground_state": {"method": "r²SCAN", "program": "our DFT code", "energy_above_hull_meV_per_atom": 71, "magnetic_order": "ferromagnetic"}, "notes_on_the_results": {"notes": ["Within 1.5 eV of the Fermi level the density of states, per eV and atom and averaged over about 0.1 eV, is highest (1.97) at +1.00 eV. It stays above half of that from +0.28 to +1.33 eV. Within 1.5 eV of the Fermi level it is lowest (0.52) at −0.15 eV."]}, "run_times": {"this_property": ["Our DFT code, r²SCAN single point with density of states (6 atoms, 9×9×9 k-mesh, 16×16×16 k-mesh for the density of states, spin-polarised): 30 s on 16 vCPUs (AMD EPYC)."]}}